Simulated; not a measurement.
{"formula": "Ba4Sr5Zn2", "space_group": "P2/m", "property": "magnetic ground state among collinear orders", "method": {"name": "r²SCAN", "program": "dft", "known_error": "On metals with no moment on V to Ni or in an f shell in our tests, it told rightly whether a magnet has a net moment or is an antiferromagnet in 4 of 7, gave moments to 7 of 18 that have no magnetic order, and made weak magnets' moments several times too large. Its competing phases and elements may have used any of our builds. Put on one zero, their energies agreed within 0.13 meV per atom in nine of ten, but about one magnetic run in fifty ended in another state."}, "notes": ["The moments are spins alone, and a site's is that within a sphere whose radius is about 0.4 of its atom's shortest bond.", "A label such as Ba1 counts that element's sites, in the structure's order.", "r²SCAN can give a metal moments that are too large, or that the real one lacks, and can choose the wrong order."], "caution": "Some of these results are doubtful; see the notes after them.", "structure": {"cell": {"a": 10.316, "b": 4.306, "c": 13.088, "beta": 99.74}, "sites": [["Ba", "2m", 0.3237, 0, 0.1854], ["Ba", "2m", 0.3305, 0, 0.5739], ["Sr", "1b", 0, 0.5, 0], ["Sr", "2n", 0.0425, 0.5, 0.3387], ["Sr", "2n", 0.3317, 0.5, 0.8784], ["Zn", "2n", 0.405, 0.5, 0.3906]], "relaxed_in": "r²SCAN", "starting_structure": "a calculated one from the Alexandria database"}, "values": {"magnetic_order": "ferromagnetic", "kind_of_order_is_decided_in_this_method": false, "net_moment_μB_per_formula_unit": 0.76, "magnetisation_T": 0.015, "site_moments_μB": {"Ba1": [0.06, -0.06], "Sr3": [0.04, 0.01], "Zn": 0.03}, "spin_polarisation_at_fermi_level_percent": -8}, "ground_state": {"method": "r²SCAN", "program": "dft", "energy_above_hull_meV_per_atom": 59}, "notes_on_the_results": {"notes": ["By their coarse meshes of k-points, the list's energies can be several meV off.", "The runs in the list of orders had another structure, spin state or filling of the orbitals than the ground state, so their energies don't measure the coupling of its spins.", "The polarisation is averaged over about 0.1 eV, and is negative since it favours the minority spin.", "The magnetic order is undecided, since a rougher run with opposed spins, which are slight within the atomic spheres, ended near or below parallel spins and wasn't followed up. The values are for the lowest of the other states.", "This is the lowest state, but for one that is told of below, found from 13 collinear starts. The list's distances and energies, per Zn, are from rougher runs with fewer k-points, on one structure close to the final one. The lowest of them is this state. One rougher run, whose opposed spins are slight within the atomic spheres, ended 12.7 meV per Zn below parallel spins, and isn't counted among the other states.", "Parallel spins gain 38 meV per Zn by a distortion that changes the crystal's symmetry, to which an opposed start led. No other order was obtained there, so none is compared with it.", "A distortion to a lower symmetry shifts atoms by up to 0.07 Å, which is averaged out in the structure that is given."]}}